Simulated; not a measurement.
{"series": "addition to dangling bonds, as the crystal changes (reaction: C₂H₄(g) → C₂H₄*; face: (001)-2×1; cover of the other sites: none; site: neighbouring atoms of two dimers in one row)", "what_changes": "the crystal", "about": "These values are gathered from the members' own records, and the series may have further members that aren't given here. A pair of members is compared in the methods that have both. The methods disagree on it if two put it in opposite orders, each by more than any stated margin, and it's otherwise too close to tell if one is within that margin. Signs are counted likewise. A percentage is null where the mean size is within the margin. Agreement between methods doesn't show that they're right.", "quantities": [{"quantity": "the barrier from the lowest earlier minimum on the surface to the saddle, in eV", "methods_and_checks": ["Plane-wave PAW DFT on slabs in the DFT code, with no zero-point terms. A learned potential proposed the structures, r²SCAN+rVV10 converged them, and any other method is a single point on those. This sort of step missed our check against measurements. Against the measured activation energy of acetylene's sticking on Si(001), with zero-point terms added and the lowest of our mechanisms, r²SCAN+rVV10 was 0.50 eV too low (311% of its size). On the same structures the error was 0.48 eV (302%) in HSE06-D3(BJ), 0.41 eV (255%) in rev-vdW-DF2, 0.01 eV (6%) in RPBE. An apparent activation energy of sticking is only a rough measure of the saddle's energy from the gas. RPBE has no dispersion term, so can put a state that dispersion binds, as it does a large adsorbed molecule, far too high. The methods' agreement is therefore also counted without it."], "members": [{"member": "Ge, at neighbouring atoms of two dimers in one row (bare Ge and bare Ge)", "r²SCAN+rVV10": 0.36, "HSE06-D3(BJ)": 0.43, "rev-vdW-DF2": 0.32, "RPBE": 0.26}, {"member": "Si, at neighbouring atoms of two dimers in one row (bare Si and bare Si)", "note": "Its own record lists a doubt.", "r²SCAN+rVV10": 0.19, "HSE06-D3(BJ)": 0.25, "rev-vdW-DF2": 0.14, "RPBE": 0.09}], "agreement": {"margin": 0.03, "all methods but RPBE": {"on_each_member's_sign": {"agree": 2, "disagree": 0}, "on_each_pair's_order": {"agree": 1, "disagree": 0}}, "all methods": {"on_each_member's_sign": {"agree": 2, "disagree": 0}, "on_each_pair's_order": {"agree": 1, "disagree": 0}}, "HSE06-D3(BJ) against r²SCAN+rVV10": {"on_each_member's_sign": {"agree": 2, "disagree": 0}, "on_each_pair's_order": {"agree": 1, "disagree": 0}, "mean_difference": 0.065, "mean_absolute_difference_as_percent_of_the_mean_size": 23.6, "mean_absolute_difference_in_changes_between_members_as_percent_of_their_mean_size": 5.9}, "rev-vdW-DF2 against r²SCAN+rVV10": {"on_each_member's_sign": {"agree": 2, "disagree": 0}, "on_each_pair's_order": {"agree": 1, "disagree": 0}, "mean_difference": -0.045, "mean_absolute_difference_as_percent_of_the_mean_size": 16.4, "mean_absolute_difference_in_changes_between_members_as_percent_of_their_mean_size": 5.9}, "RPBE against r²SCAN+rVV10": {"on_each_member's_sign": {"agree": 2, "disagree": 0}, "on_each_pair's_order": {"agree": 1, "disagree": 0}, "mean_difference": -0.1, "mean_absolute_difference_as_percent_of_the_mean_size": 36.4, "mean_absolute_difference_in_changes_between_members_as_percent_of_their_mean_size": 0.0}}}, {"quantity": "the largest rise on the whole way from the reactants to the products, any desorption included, in eV", "methods_and_checks": ["Plane-wave PAW DFT on slabs in the DFT code, with no zero-point terms. A learned potential proposed the structures, r²SCAN+rVV10 converged them, and any other method is a single point on those. This sort of step missed our check against measurements. Against the measured activation energy of acetylene's sticking on Si(001), with zero-point terms added and the lowest of our mechanisms, r²SCAN+rVV10 was 0.50 eV too low (311% of its size). On the same structures the error was 0.48 eV (302%) in HSE06-D3(BJ), 0.41 eV (255%) in rev-vdW-DF2, 0.01 eV (6%) in RPBE. An apparent activation energy of sticking is only a rough measure of the saddle's energy from the gas. RPBE has no dispersion term, so can put a state that dispersion binds, as it does a large adsorbed molecule, far too high. The methods' agreement is therefore also counted without it."], "members": [{"member": "Ge, at neighbouring atoms of two dimers in one row (bare Ge and bare Ge)", "r²SCAN+rVV10": 0.36, "HSE06-D3(BJ)": 0.43, "rev-vdW-DF2": 0.32, "RPBE": 0.26}, {"member": "Si, at neighbouring atoms of two dimers in one row (bare Si and bare Si)", "note": "Its own record lists a doubt.", "r²SCAN+rVV10": 0.19, "HSE06-D3(BJ)": 0.25, "rev-vdW-DF2": 0.14, "RPBE": 0.09}], "agreement": {"margin": 0.03, "all methods but RPBE": {"on_each_member's_sign": {"agree": 2, "disagree": 0}, "on_each_pair's_order": {"agree": 1, "disagree": 0}}, "all methods": {"on_each_member's_sign": {"agree": 2, "disagree": 0}, "on_each_pair's_order": {"agree": 1, "disagree": 0}}, "HSE06-D3(BJ) against r²SCAN+rVV10": {"on_each_member's_sign": {"agree": 2, "disagree": 0}, "on_each_pair's_order": {"agree": 1, "disagree": 0}, "mean_difference": 0.065, "mean_absolute_difference_as_percent_of_the_mean_size": 23.6, "mean_absolute_difference_in_changes_between_members_as_percent_of_their_mean_size": 5.9}, "rev-vdW-DF2 against r²SCAN+rVV10": {"on_each_member's_sign": {"agree": 2, "disagree": 0}, "on_each_pair's_order": {"agree": 1, "disagree": 0}, "mean_difference": -0.045, "mean_absolute_difference_as_percent_of_the_mean_size": 16.4, "mean_absolute_difference_in_changes_between_members_as_percent_of_their_mean_size": 5.9}, "RPBE against r²SCAN+rVV10": {"on_each_member's_sign": {"agree": 2, "disagree": 0}, "on_each_pair's_order": {"agree": 1, "disagree": 0}, "mean_difference": -0.1, "mean_absolute_difference_as_percent_of_the_mean_size": 36.4, "mean_absolute_difference_in_changes_between_members_as_percent_of_their_mean_size": 0.0}}}, {"quantity": "the saddle's energy from the gas, in eV", "methods_and_checks": ["Plane-wave PAW DFT on slabs in the DFT code, with no zero-point terms. A learned potential proposed the structures, r²SCAN+rVV10 converged them, and any other method is a single point on those. This sort of step missed our check against measurements. Against the measured activation energy of acetylene's sticking on Si(001), with zero-point terms added and the lowest of our mechanisms, r²SCAN+rVV10 was 0.50 eV too low (311% of its size). On the same structures the error was 0.48 eV (302%) in HSE06-D3(BJ), 0.41 eV (255%) in rev-vdW-DF2, 0.01 eV (6%) in RPBE. An apparent activation energy of sticking is only a rough measure of the saddle's energy from the gas. RPBE has no dispersion term, so can put a state that dispersion binds, as it does a large adsorbed molecule, far too high. The methods' agreement is therefore also counted without it."], "members": [{"member": "Ge, at neighbouring atoms of two dimers in one row (bare Ge and bare Ge)", "r²SCAN+rVV10": -0.38, "HSE06-D3(BJ)": -0.3, "rev-vdW-DF2": -0.25, "RPBE": 0.2}, {"member": "Si, at neighbouring atoms of two dimers in one row (bare Si and bare Si)", "note": "Its own record lists a doubt.", "r²SCAN+rVV10": -0.66, "HSE06-D3(BJ)": -0.61, "rev-vdW-DF2": -0.58, "RPBE": -0.08}], "agreement": {"margin": 0.03, "all methods but RPBE": {"on_each_member's_sign": {"agree": 2, "disagree": 0}, "on_each_pair's_order": {"agree": 1, "disagree": 0}}, "all methods": {"on_each_member's_sign": {"agree": 1, "disagree": 1}, "on_each_pair's_order": {"agree": 1, "disagree": 0}}, "HSE06-D3(BJ) against r²SCAN+rVV10": {"on_each_member's_sign": {"agree": 2, "disagree": 0}, "on_each_pair's_order": {"agree": 1, "disagree": 0}, "mean_difference": 0.065, "mean_absolute_difference_as_percent_of_the_mean_size": 12.5, "mean_absolute_difference_in_changes_between_members_as_percent_of_their_mean_size": 10.7}, "rev-vdW-DF2 against r²SCAN+rVV10": {"on_each_member's_sign": {"agree": 2, "disagree": 0}, "on_each_pair's_order": {"agree": 1, "disagree": 0}, "mean_difference": 0.105, "mean_absolute_difference_as_percent_of_the_mean_size": 20.2, "mean_absolute_difference_in_changes_between_members_as_percent_of_their_mean_size": 17.9}, "RPBE against r²SCAN+rVV10": {"on_each_member's_sign": {"agree": 1, "disagree": 1}, "on_each_pair's_order": {"agree": 1, "disagree": 0}, "mean_difference": 0.58, "mean_absolute_difference_as_percent_of_the_mean_size": 111.5, "mean_absolute_difference_in_changes_between_members_as_percent_of_their_mean_size": 0.0}}}, {"quantity": "the adsorption energy, in eV", "methods_and_checks": ["Plane-wave PAW DFT on slabs in the DFT code, with no zero-point terms. A learned potential proposed the structures, r²SCAN+rVV10 converged them, and any other method is a single point on those. This sort of step missed our check against measurements. Against the measured activation energy of acetylene's sticking on Si(001), with zero-point terms added and the lowest of our mechanisms, r²SCAN+rVV10 was 0.50 eV too low (311% of its size). On the same structures the error was 0.48 eV (302%) in HSE06-D3(BJ), 0.41 eV (255%) in rev-vdW-DF2, 0.01 eV (6%) in RPBE. An apparent activation energy of sticking is only a rough measure of the saddle's energy from the gas. RPBE has no dispersion term, so can put a state that dispersion binds, as it does a large adsorbed molecule, far too high. The methods' agreement is therefore also counted without it."], "members": [{"member": "Ge, at neighbouring atoms of two dimers in one row (bare Ge and bare Ge)", "r²SCAN+rVV10": -0.74, "HSE06-D3(BJ)": -0.73, "rev-vdW-DF2": -0.57, "RPBE": -0.06}, {"member": "Si, at neighbouring atoms of two dimers in one row (bare Si and bare Si)", "note": "Its own record lists a doubt.", "r²SCAN+rVV10": -0.85, "HSE06-D3(BJ)": -0.86, "rev-vdW-DF2": -0.72, "RPBE": -0.18}], "agreement": {"margin": 0.03, "all methods but RPBE": {"on_each_member's_sign": {"agree": 2, "disagree": 0}, "on_each_pair's_order": {"agree": 1, "disagree": 0}}, "all methods": {"on_each_member's_sign": {"agree": 2, "disagree": 0}, "on_each_pair's_order": {"agree": 1, "disagree": 0}}, "HSE06-D3(BJ) against r²SCAN+rVV10": {"on_each_member's_sign": {"agree": 2, "disagree": 0}, "on_each_pair's_order": {"agree": 1, "disagree": 0}, "mean_difference": 0.0, "mean_absolute_difference_as_percent_of_the_mean_size": 1.3, "mean_absolute_difference_in_changes_between_members_as_percent_of_their_mean_size": 18.2}, "rev-vdW-DF2 against r²SCAN+rVV10": {"on_each_member's_sign": {"agree": 2, "disagree": 0}, "on_each_pair's_order": {"agree": 1, "disagree": 0}, "mean_difference": 0.15, "mean_absolute_difference_as_percent_of_the_mean_size": 18.9, "mean_absolute_difference_in_changes_between_members_as_percent_of_their_mean_size": 36.4}, "RPBE against r²SCAN+rVV10": {"on_each_member's_sign": {"agree": 2, "disagree": 0}, "on_each_pair's_order": {"agree": 1, "disagree": 0}, "mean_difference": 0.675, "mean_absolute_difference_as_percent_of_the_mean_size": 84.9, "mean_absolute_difference_in_changes_between_members_as_percent_of_their_mean_size": 9.1}}}, {"quantity": "the reaction energy, in eV", "methods_and_checks": ["Plane-wave PAW DFT on slabs in the DFT code, with no zero-point terms. A learned potential proposed the structures, r²SCAN+rVV10 converged them, and any other method is a single point on those. This sort of step missed our check against measurements. Against the measured activation energy of acetylene's sticking on Si(001), with zero-point terms added and the lowest of our mechanisms, r²SCAN+rVV10 was 0.50 eV too low (311% of its size). On the same structures the error was 0.48 eV (302%) in HSE06-D3(BJ), 0.41 eV (255%) in rev-vdW-DF2, 0.01 eV (6%) in RPBE. An apparent activation energy of sticking is only a rough measure of the saddle's energy from the gas. RPBE has no dispersion term, so can put a state that dispersion binds, as it does a large adsorbed molecule, far too high. The methods' agreement is therefore also counted without it."], "members": [{"member": "Ge, at neighbouring atoms of two dimers in one row (bare Ge and bare Ge)", "r²SCAN+rVV10": -1.2, "HSE06-D3(BJ)": -1.16, "rev-vdW-DF2": -0.88, "RPBE": -0.38}, {"member": "Si, at neighbouring atoms of two dimers in one row (bare Si and bare Si)", "note": "Its own record lists a doubt.", "r²SCAN+rVV10": -2.28, "HSE06-D3(BJ)": -2.23, "rev-vdW-DF2": -1.82, "RPBE": -1.32}], "agreement": {"margin": 0.03, "all methods but RPBE": {"on_each_member's_sign": {"agree": 2, "disagree": 0}, "on_each_pair's_order": {"agree": 1, "disagree": 0}}, "all methods": {"on_each_member's_sign": {"agree": 2, "disagree": 0}, "on_each_pair's_order": {"agree": 1, "disagree": 0}}, "HSE06-D3(BJ) against r²SCAN+rVV10": {"on_each_member's_sign": {"agree": 2, "disagree": 0}, "on_each_pair's_order": {"agree": 1, "disagree": 0}, "mean_difference": 0.045, "mean_absolute_difference_as_percent_of_the_mean_size": 2.6, "mean_absolute_difference_in_changes_between_members_as_percent_of_their_mean_size": 0.9}, "rev-vdW-DF2 against r²SCAN+rVV10": {"on_each_member's_sign": {"agree": 2, "disagree": 0}, "on_each_pair's_order": {"agree": 1, "disagree": 0}, "mean_difference": 0.39, "mean_absolute_difference_as_percent_of_the_mean_size": 22.4, "mean_absolute_difference_in_changes_between_members_as_percent_of_their_mean_size": 13.0}, "RPBE against r²SCAN+rVV10": {"on_each_member's_sign": {"agree": 2, "disagree": 0}, "on_each_pair's_order": {"agree": 1, "disagree": 0}, "mean_difference": 0.89, "mean_absolute_difference_as_percent_of_the_mean_size": 51.1, "mean_absolute_difference_in_changes_between_members_as_percent_of_their_mean_size": 13.0}}}]}